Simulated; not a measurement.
{"formula": "Cs3InI4", "space_group": "Cmmm", "property": "orbital make-up of the electronic states", "method": {"name": "r²SCAN+rVV10, with Löwdin's projections of the states", "program": "our DFT code", "known_error": "In our tests on 61 crystals, our DFT code and VASP agreed within 0.05 eV on a centre and 1 point on a share nine times in ten, but another choice of orbitals often changes a share by 10 to 60% of itself, and typically moves a centre by 0.1 eV, or by 0.3 for an early metal's d and 0.7 for a metal's p."}, "notes": ["Our DFT code projects the states on free atoms' orbitals, made orthogonal by Löwdin's method, and our own script averages over energy, so counts and shares are approximate.", "A shell's centre is the mean energy of the middle 80% of its filled states, over all its element's atoms, and its marks are the means around their 10% and 90% points. Its count includes its share of the bonds, so a formally empty shell has one too.", "Energies are from the valence-band top, and states are counted down to −17 eV. A shell may have gaps between its marks, so its centre is a mean and needn't be a level. Weight in a distant band can pull a mark far out, and the centre too.", "The shares of the highest filled and the lowest empty state are means over any states that are degenerate with them. Those within 0.3 eV can differ, since a flatter band nearby can outweigh that state.", "The rest of the states lies in shells that aren't named, such as most elements' outer s, or in no orbital, as between the atoms. Most metals' empty p shells aren't projected on, so their neighbours' counts and shares take in part of that weight.", "The empty d shell of Cs isn't projected on, so the other atoms' shares take in part of that weight.", "These states are calculated without spin–orbit coupling, which would split Cs 5p, I 5p and In 5p.", "The remaining notes are on the crystal's structure and ground state.", "The gap of a halide in r²SCAN+rVV10 is typically 25 to 35% too narrow, by our tests."], "structure": {"cell": {"a": 10.584, "b": 14.964, "c": 5.3}, "sites": [["Cs", "2a", 0, 0, 0], ["Cs", "4f", 0.25, 0.25, 0.5], ["In", "2b", 0.5, 0, 0], ["I", "4h", 0.2697, 0, 0.5], ["I", "4i", 0, 0.2615, 0]], "relaxed_in": "r²SCAN+rVV10", "starting_structure": "a calculated one from the Alexandria database"}, "values": {"filled_shells": {"Cs 5p": {"electrons_per_atom": 6.0, "centre_eV": -7.66, "lower_mark_eV": -7.9, "upper_mark_eV": -7.5}, "In 5s": {"electrons_per_atom": 2.0, "centre_eV": -2.46, "lower_mark_eV": -3.5, "upper_mark_eV": -0.1}, "In 5p": {"electrons_per_atom": 0.9, "centre_eV": null, "lower_mark_eV": null, "upper_mark_eV": -1.4}, "I 5p": {"electrons_per_atom": 5.6, "centre_eV": -1.25, "lower_mark_eV": -1.9, "upper_mark_eV": -0.8}}, "shares_within_0.3_eV_of_the_valence_band_top_percent": {"I 5p": 63, "In 5s": 33, "the rest": 4}, "shares_within_0.3_eV_of_the_conduction_band_bottom_percent": {"In 5p": 72, "I 5p": 5, "the rest": 23}, "shares_of_the_highest_filled_state_percent": {"I 5p": 64, "In 5s": 34, "the rest": 2}, "shares_of_the_lowest_empty_state_percent": {"In 5p": 68, "I 5p": 3, "the rest": 29}}, "ground_state": {"method": "r²SCAN+rVV10", "program": "our DFT code", "energy_above_hull_meV_per_atom": 66, "magnetic_order": "none"}, "notes_on_the_results": {"notes": ["Part of In 5p lies far down, among the s bands, which pull its lower mark down to −11.4 eV, and can pull its centre too, which comes out at −2.62 eV, so neither is given as a value.", "The highest energy at which Cs 5p holds most of the states is −7.36 eV, and the next band begins 3.75 eV above that."]}, "run_times": {"this_property": ["Our DFT code, r²SCAN+rVV10 single point with density of states (8 atoms, 45 k-points, 539-point k-mesh for the density of states): 25 s on 16 vCPUs (Intel Xeon)."]}}